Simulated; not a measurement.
{"formula": "Sr2AlTaO6", "space_group": "Fm-3m", "property": "surface energy and band edges", "of": {"face": "(1 0 0)", "terminations": ["AlTaO4, with Sr2O2 at 1.95 Å beneath it as cut", "Sr2O2, with AlTaO4 at 1.95 Å beneath it as cut"]}, "method": {"name": "r²SCAN on a slab, with HSE06 for the band edges that are marked so", "program": "dft", "known_error": "In our tests on ten faces, ionisation energies were on average 0.4 eV off in HSE06 and 0.8 in r²SCAN, and up to 1.1 and 1.7 too low (MgO), and seven faces' affinities 0.3 and 0.4 eV off on average, and up to 0.9 and 1.2; the surface energy is untested."}, "notes": ["The band edges are the crystal's own, and leave out the face's states in the gap, which either side may hold.", "The cut breaks 26.4 Sr–O (2.75 Å), 3.3 Al–O (1.91 Å) and 3.3 Ta–O (1.98 Å) bonds per nm², for the two new faces together.", "The slab's two sides differ, so its energy and stress are their means, and any pair of numbers is in the order of the terminations.", "The slab is bare and stoichiometric. A learned potential (PET-OMat) chose its cut and starting positions, from which r²SCAN relaxed it, with its middle held. A reconstruction may have been missed.", "The remaining notes are on the crystal's structure and ground state.", "In a wide-gap oxide of Ti, V, Nb, Ta, Mo or W, the gap in r²SCAN is typically 0 to 15% below the measured edge of absorption, by our tests.", "With spin–orbit coupling a gap in r²SCAN is usually too narrow, so it needn't be nearer the real one than the gap without."], "values": {"mean_surface_energy_J_per_m2": 1.43, "ionisation_energy_eV": [6.32, 4.16], "electron_affinity_eV": [2.13, -0.02], "ionisation_energy_hse06_eV": [6.98, 4.83], "electron_affinity_hse06_eV": [1.75, -0.4], "filled_surface_states_above_valence_top_eV": 0.88, "mean_tensile_surface_stress_averaged_over_directions_N_per_m": 3.0, "outer_atoms_move_out_from_slab_middle_A": [{"Al": -0.11, "Ta": -0.08, "O": 0.01}, {"O": 0.02, "Sr": -0.14}]}, "structure": {"cell": {"a": 7.787}, "sites": [["Sr", "8c", 0.25, 0.25, 0.25], ["Al", "4a", 0, 0, 0], ["Ta", "4b", 0.5, 0.5, 0.5], ["O", "24e", 0.2457, 0, 0]], "relaxed_in": "r²SCAN", "starting_structure": "a calculated one from the Materials Cloud three-dimensional crystals database, as copied in the data set Massive Atomic Diversity", "slab": {"atoms": 50, "thickness_A": 19.5, "surface_cell": {"a": 5.51, "b": 5.51, "gamma": 90.0}}}, "ground_state": {"method": "r²SCAN", "program": "dft", "energy_above_hull_meV_per_atom": 0, "magnetic_order": "none"}, "notes_on_the_results": {"notes": ["The slab's lowest empty level lies 0.6 eV below the crystal's conduction band. It isn't counted as a state of the face, since it is bound by under 0.7 eV, if at all, and so probably spreads into the vacuum.", "The values leave out spin–orbit coupling, which takes the crystal's gap from 4.18 to 4.07 eV, and can move both band edges."]}, "run_times": {"this_property": ["The learned potential PET-OMat, first guess at the structure, which DFT may not use (10 atoms): 7 s on 4 vCPUs (Intel Xeon).", "The learned potential PET-OMat, screening and relaxations of candidate slabs, 3 runs (at most 128 atoms): from 61 s (1 face) to 6.8 min (8 faces) on 16 vCPUs, summing to 9.0 min.", "r²SCAN single point, 7 runs: from 8 s (10 atoms, 112 k-points) to 49 s (50 atoms, 16 k-points, cell with vacuum) on 4 vCPUs (AMD EPYC), summing to 3.2 min.", "r²SCAN single point, 6 runs (cell with vacuum): from 15 s (60 atoms, 6 k-points) to 85 s (160 atoms, 6 k-points) on 16 vCPUs (AMD EPYC), summing to 4.3 min.", "r²SCAN relaxation in a fixed cell (30 atoms, 9 k-points, cell with vacuum, 5 steps): 27 s on 4 vCPUs (AMD EPYC).", "r²SCAN relaxation in a fixed cell, 5 runs (cell with vacuum): from 16 s (50 atoms, 9 k-points, 6 steps) to 3.1 min (160 atoms, 4 k-points, 8 steps) on 16 vCPUs (AMD EPYC), summing to 5.8 min.", "r²SCAN single point with band energies, 3 runs (cell with vacuum): from 37 s (50 atoms, 16 k-points, bands at 17 k-points) to 3.7 min (160 atoms, 6 k-points, bands at 14 k-points) on 16 vCPUs (AMD EPYC), summing to 6.0 min.", "r²SCAN single point with band energies (10 atoms, 4×4×4 k-mesh, bands at 1 k-point): 4 s on 4 vCPUs (AMD EPYC).", "HSE06 single point (10 atoms, 4×4×4 k-mesh): 6 s on 16 vCPUs (AMD EPYC).", "HSE06 single point, 2 runs (cell with vacuum): 78 s (30 atoms, 9 k-points) and 26 min (60 atoms, 6 k-points) on 16 vCPUs (AMD EPYC).", "HSE06 single point (100 atoms, 4 k-points, cell with vacuum): 2.3 h on 32 vCPUs (AMD EPYC).", "Together these used 87 vCPU-hours.", "These runs were for 3 cuts of its faces together."]}}